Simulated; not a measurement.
{"formula": "Mn2VGe", "space_group": "Fm-3m", "property": "surface energy and work function", "of": {"face": "(1 0 0)", "terminations": ["2 Mn, with VGe at 1.51 Å beneath it as cut", "VGe, with 2 Mn at 1.51 Å beneath it as cut"]}, "method": {"name": "r²SCAN on a slab", "program": "dft", "known_error": "In our r²SCAN tests on four faces of Fe and Ni, work functions were 0.25 to 1.0 eV too low, and Fe's mean surface energy matched measurement; other magnets' are untested."}, "notes": ["The slab was started in the crystal's magnetic order, and no other was tried at the face.", "The surface stress is rough: in our test on one face of a metal, it went from 0.8 to 1.9 N/m with the mesh and the thickness.", "The moments are sizes, for each element's outermost atoms, however deep those lie. Each is within a sphere whose radius is about 0.4 of its atom's shortest bond, so a change in that bond at the face changes the value by that alone.", "The cut breaks 21.8 Mn–Ge (2.62 Å), 21.8 Mn–V (2.62 Å), 10.9 Mn–Mn (3.03 Å) and 10.9 V–Ge (3.03 Å) bonds per nm², for the two new faces together.", "The slab's two sides differ, so its energy and stress are their means, and any pair of numbers is in the order of the terminations.", "The slab is bare and stoichiometric. A learned potential (PET-OMat) chose its cut and starting positions, from which r²SCAN relaxed it, with its middle held. A reconstruction may have been missed, and no other thickness was tried.", "The remaining notes are on the crystal's structure and ground state.", "r²SCAN can give a metal moments that are too large, or that the real one lacks, and can choose the wrong order.", "r²SCAN's large moments on Mn made several metals' volumes over 5% too large in our tests."], "structure": {"cell": {"a": 6.057}, "sites": [["Mn", "8c", 0.25, 0.25, 0.25], ["V", "4a", 0, 0, 0], ["Ge", "4b", 0.5, 0.5, 0.5]], "relaxed_in": "r²SCAN", "starting_structure": "a calculated one from the Materials Project", "slab": {"atoms": 16, "thickness_A": 12.1, "surface_cell": {"a": 4.28, "b": 4.28, "gamma": 90.0}}}, "values": {"mean_surface_energy_J_per_m2": 1.5, "work_function_eV": [3.48, 3.85], "mean_tensile_surface_stress_averaged_over_directions_N_per_m": 2.2, "outer_atoms_move_out_from_slab_middle_A": [{"Mn": 0.05}, {"V": -0.07, "Ge": -0.03}], "moment_within_spheres_of_topmost_atoms_μB": [{"Mn": 4.02, "V": 2.02}, {"Mn": 3.44, "V": 2.34}], "their_moment_within_spheres_in_the_crystal_μB": [{"Mn": 3.48, "V": 1.89}, {"Mn": 3.48, "V": 1.89}]}, "ground_state": {"method": "r²SCAN", "program": "dft", "energy_above_hull_meV_per_atom": 0, "magnetic_order": "ferrimagnetic"}, "run_times": {"this_property": ["The learned potential PET-OMat, first guess at the structure, which DFT may not use (4 atoms): 7 s on 4 vCPUs (Intel Xeon).", "The learned potential PET-OMat, screening and relaxations of candidate slabs, 3 runs (at most 96 atoms): from 20 s (1 face) to 79 s (8 faces) on 16 vCPUs, summing to 2.1 min.", "r²SCAN relaxation in a fixed cell, 3 runs (spin-polarised, cell with vacuum): from 19 s (12 atoms, 81 k-points, 5 steps) to 3.0 min (24 atoms, 45 k-points, 6 steps) on 16 vCPUs, summing to 4.5 min.", "r²SCAN relaxation in a fixed cell (16 atoms, 81 k-points, spin-polarised, cell with vacuum, 4 steps): 71 s on 4 vCPUs (Intel Xeon 6975P-C).", "r²SCAN single point, 5 runs (spin-polarised): from 58 s (16 atoms, 169 k-points, cell with vacuum) to 3.1 min (20 atoms, 117 k-points, cell with vacuum) on 4 vCPUs (Intel Xeon), summing to 9.9 min.", "r²SCAN single point, 3 runs (spin-polarised): from 15 s (12 atoms, 169 k-points, cell with vacuum) to 2.7 min (24 atoms, 104 k-points, cell with vacuum) on 16 vCPUs (Intel Xeon), summing to 4.2 min.", "Together these used 3.6 vCPU-hours.", "These runs were for 4 cuts of its faces together."]}}